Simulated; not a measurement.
{"formula": "Mg3Pd4Au", "space_group": "Pmmm", "property": "orbital make-up of the electronic states", "method": {"name": "r²SCAN, with Löwdin's projections of the states", "program": "our DFT code", "known_error": "In our tests on 61 crystals, our DFT code and VASP agreed within 0.05 eV on a centre and 1 point on a share nine times in ten, but another choice of orbitals often changes a share by 10 to 60% of itself, and typically moves a centre by 0.1 eV, or by 0.3 for an early metal's d and 0.7 for a metal's p."}, "notes": ["Our DFT code projects the states on free atoms' orbitals, made orthogonal by Löwdin's method, and our own script averages over energy, so counts and shares are approximate.", "A shell's centre is the mean energy of the middle 80% of its filled states, over all its element's atoms, and its marks are the means around their 10% and 90% points. Its count includes its share of the bonds, so a formally empty shell has one too.", "Energies are from the Fermi level, and states are counted down to −12 eV. A shell may have gaps between its marks, so its centre is a mean and needn't be a level. Weight in a distant band can pull a mark far out, and the centre too.", "Densities of states are of both spins, and are converged to about 5%, except beside narrow peaks and in dips. Those at the Fermi level are averaged over about 0.1 eV, so beside a steep edge they take in its tail.", "These states are calculated without spin–orbit coupling, which would split Au 5d."], "caution": "Some of these results are doubtful; see the notes after them.", "structure": {"cell": {"a": 3.601, "b": 4.181, "c": 8.385}, "sites": [["Mg", "1a", 0, 0, 0], ["Mg", "2r", 0, 0.5, 0.2615], ["Pd", "1f", 0.5, 0.5, 0], ["Pd", "1h", 0.5, 0.5, 0.5], ["Pd", "2s", 0.5, 0, 0.2434], ["Au", "1c", 0, 0, 0.5]], "relaxed_in": "r²SCAN", "starting_structure": "a calculated one from the Alexandria database"}, "values": {"filled_shells": {"Pd 4d": {"electrons_per_atom": 9.6, "centre_eV": -2.78, "lower_mark_eV": -4.5, "upper_mark_eV": -1.4}, "Au 5d": {"electrons_per_atom": 9.8, "centre_eV": -4.47, "lower_mark_eV": -5.6, "upper_mark_eV": -1.9}}, "states_at_the_fermi_level_per_eV_per_atom": 0.21, "mean_states_per_eV_per_atom_in_ranges_from_the_fermi_level": {"−1.5 to 0 eV": 0.54, "−0.3 to 0 eV": 0.23, "0 to 0.3 eV": 0.19, "0 to 1.5 eV": 0.27}, "shares_at_the_fermi_level_percent": {"Pd 4d": 24, "Au 5d": 3, "the rest": 72}, "states_at_the_fermi_level_per_eV_per_atom_of_its_element": {"Pd 4d": 0.1, "Au 5d": 0.058}}, "ground_state": {"method": "r²SCAN", "program": "our DFT code", "energy_above_hull_meV_per_atom": 2, "magnetic_order": "none"}, "notes_on_the_results": {"notes": ["Within 1.5 eV of the Fermi level the density of states, per eV and atom and averaged over about 0.1 eV, is highest (1.45) at the lower end of that range. Within 1.5 eV of the Fermi level it is lowest (0.19) at +0.30 eV.", "The rest of the states lies in shells that aren't named, such as most elements' outer s, or in no orbital, as between the atoms. At the Fermi level it is so large that the named shells are a poor description. Most metals' empty p shells aren't projected on, so their neighbours' counts and shares take in part of that weight."]}, "run_times": {"this_property": ["Our DFT code, r²SCAN single point with density of states (8 atoms, 450 k-points, 2,304-point k-mesh for the density of states): 20 s on 16 vCPUs (AMD EPYC)."]}}